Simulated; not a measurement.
{"material": "amorphous SiO₂/largely crystalline HfO₂ with an oxide layer of 75% Ta and 25% Y", "family": "dipole layers between amorphous silica and largely crystalline hafnia", "design": {"dopant": "Ta", "codopant": "Y", "share": 25}, "added_cations_1e14_per_cm2": {"Ta": 5.44, "Y": 1.81}, "method": "Learned potentials made this structure. NEP89 quenched the two films, and PET-MAD relaxed them, and then, with every mass set to 25 u, melted the middle of the stack at 5000 K, held it at 3200 K for 4.5 ps, cooled it to 1400 K in 9 ps and then to 100 K, and relaxed it. r²SCAN at 500 eV (PAW, Γ point, dipole correction) then relaxed it for up to 12 steps, towards 0.12 eV/Å. Atoms tagged 0 stayed where the potentials put them, and those tagged 2 moved as one body. The undoped stacks' and crystalline oxides' values were calculated beforehand in the DFT code, with the same PAW files. A threshold shift is the vacuum step of a blank, which is the same stack with a layer of HfO₂, less this stack's.", "check_against_measurements": "This method missed its check: for six elements, differences between mean shifts were 0.32 V off, where 0.25 was allowed and predicting no change gives 0.44. That supports a large change's direction, and not its size. The other quantities are unchecked. Measured with Y alone, in other stacks: −0.14 V for 0.1 nm of its oxide, and −0.22 V for 0.7 nm (Zheng et al., IEEE Transactions on Electron Devices, 2022).", "limits": "There is no silicon channel, gate metal or fixed charge, and the layer was put at the interface by hand. The potentials have no explicit long-range electrostatics. PET-MAD's energies favour large dipoles more than r²SCAN's do, so it probably exaggerates differences between layers. The slab's free faces can set its gap. The melt's height is fixed by an assumed volume for each oxide, which the added thickness mostly repeats.", "note": "This is one small glass. Its step scatters from glass to glass by 0.6 to 1.2 V, depending on the layer, so only the mean of many is a prediction. A state's shares are as the DFT code divides it among the atoms, and another division would give other shares.", "zero_of_the_shifts": "The blank only adds HfO₂ to HfO₂, which should shift nothing, yet its vacuum step lies 0.26 ± 0.05 V from that of the stack with no layer, for an unknown cause. So the zero of these shifts is unsure by about that much, and those from the blank were mostly more negative than the measured ones. This layer's mean shift is negative from the blank and positive from the stack with no layer, so the calculation doesn't show which way it moves a threshold.", "threshold_shift_of_all_cells_V": {"mean": -0.207, "standard_error": 0.069, "cells": 126, "mean_from_the_stack_with_no_layer": 0.056}, "r2SCAN": {"vacuum_step_hafnia_less_silica_eV": -0.74, "slab_gap_eV": 4.205, "highest_filled_state_shares": {"O": 0.96, "Si": 0.0, "Hf": 0.04, "Ta": 0.0, "Y": 0.0}, "lowest_empty_state_shares": {"O": 0.36, "Si": 0.0, "Hf": 0.09, "Ta": 0.52, "Y": 0.03}, "threshold_shift_V": -0.883, "largest_force_left_eV_per_angstrom": 0.083, "dopants": {"Ta": {"effective_coordination_number": 4.33, "oxygen_bond_angstrom": 1.895, "share_of_its_oxygens_on_Si": 0.0, "share_of_its_oxygens_on_Hf": 0.58}, "Y": {"effective_coordination_number": 5.56, "oxygen_bond_angstrom": 2.258, "share_of_its_oxygens_on_Si": 0.0, "share_of_its_oxygens_on_Hf": 0.5}}, "Si_O_Si_bridges": 48, "oxygens_on_one_Si": 0, "O_O_bonds": 0}, "structure_from_the_learned_potentials": {"cell_angstrom": [10.5, 10.5, 30.0], "elements": "O Si O Si O O O Si Si Si Si O O O O O O O Si O O O O O O O O Si Si O O O Si Si Si Si O O O O O Si O Si Si O O Si O O O Si Si Si O O Si O O O O O O O O O O Si Si O O Si O O O O Hf O Hf O Hf O O O O O O O Hf O O O O Hf O Hf Hf Hf Hf Hf O O O O O O O O Hf Hf O O O O O O O O Hf Hf O O Hf O Hf O O Hf O Hf O Hf O O Hf O Hf O Hf Hf O Hf O O O O Ta Ta O O O O Ta O Ta Ta O O O O O O O Y Ta O O Y O O", "tags": "11100011011101111000110011011101001011001111000111100000000100000100000112211211111112122112122122112222121111211122211212222222211211212212112211111111111111111111111111", "positions_angstrom": [[8.351, 5.356, 12.271], [3.458, 2.242, 12.194], [6.5, 2.346, 10.203], [8.991, 2.382, 6.556], [5.299, 9.043, 7.455], [9.316, 6.219, 5.47], [2.421, 1.199, 12.907], [8.881, 0.847, 11.702], [4.609, 7.704, 8.038], [2.151, 4.849, 11.558], [6.355, 2.428, 11.827], [1.763, 0.146, 10.576], [9.418, 9.768, 7.817], [10.372, 1.339, 12.15], [7.154, 5.298, 9.966], [2.986, 6.273, 11.535], [4.372, 5.173, 9.694], [3.86, 3.095, 8.343], [1.38, 1.75, 6.915], [6.755, 5.609, 5.462], [2.975, 3.774, 12.474], [4.486, 7.729, 9.666], [10.026, 8.776, 5.469], [5.055, 3.831, 6.203], [6.238, 3.994, 12.161], [8.752, 1.086, 10.104], [8.08, 2.36, 7.91], [4.377, 6.462, 10.682], [9.814, 5.806, 11.653], [9.919, 7.302, 12.223], [10.437, 7.407, 7.668], [7.664, 1.648, 12.441], [5.292, 5.45, 6.136], [2.692, 6.386, 6.487], [2.716, 0.993, 9.596], [8.342, 5.941, 9.096], [5.675, 6.47, 11.663], [9.676, 5.704, 10.029], [0.071, 2.704, 6.828], [8.96, 0.892, 5.851], [1.988, 4.327, 10.015], [1.249, 0.437, 12.085], [0.636, 5.003, 12.107], [10.088, 8.786, 11.694], [9.948, 10.167, 6.319], [8.339, 5.241, 7.655], [8.464, 3.611, 5.637], [7.503, 1.548, 9.186], [8.793, 9.744, 11.991], [0.819, 9.443, 12.535], [5.002, 1.862, 12.532], [4.161, 2.634, 6.821], [5.199, 0.071, 7.97], [8.218, 5.172, 6.036], [0.951, 0.298, 6.317], [2.693, 2.35, 6.149], [10.4, 7.28, 6.037], [2.547, 5.174, 7.58], [3.906, 0.121, 8.948], [10.311, 8.712, 10.078], [8.208, 7.57, 8.936], [5.4, 6.366, 7.503], [3.919, 6.022, 5.453], [6.625, 0.3, 8.678], [1.715, 1.569, 8.478], [3.365, 2.078, 10.594], [4.995, 1.237, 6.844], [9.597, 8.398, 8.667], [3.162, 4.442, 8.908], [3.12, 7.67, 7.381], [1.366, 6.71, 5.635], [6.85, 5.341, 11.56], [4.932, 3.805, 18.605], [1.819, 9.674, 24.543], [1.82, 6.176, 24.547], [1.648, 3.167, 17.069], [4.048, 4.431, 20.488], [1.818, 2.674, 24.544], [6.698, 9.678, 19.313], [0.119, 6.184, 20.886], [3.957, 0.962, 20.397], [5.328, 6.024, 20.871], [2.777, 2.681, 20.817], [8.316, 8.269, 18.471], [6.261, 9.603, 17.174], [4.224, 4.426, 22.534], [4.274, 1.961, 16.16], [9.474, 4.432, 22.533], [2.97, 7.925, 24.119], [5.326, 9.725, 20.905], [0.156, 9.734, 20.901], [9.478, 7.924, 22.534], [2.84, 6.217, 20.791], [2.966, 0.924, 24.116], [6.745, 0.927, 22.73], [1.514, 6.218, 19.288], [0.384, 9.674, 23.014], [5.635, 6.176, 23.018], [4.224, 7.802, 20.412], [9.472, 8.034, 20.41], [9.471, 0.931, 22.531], [1.499, 4.426, 22.729], [9.51, 9.678, 24.482], [9.508, 2.678, 24.484], [8.226, 6.396, 20.245], [9.512, 6.176, 24.489], [7.641, 3.689, 14.597], [0.475, 0.967, 18.994], [1.512, 9.767, 18.538], [9.107, 4.495, 20.394], [6.749, 4.427, 22.728], [5.395, 2.688, 20.846], [0.035, 4.562, 18.898], [5.601, 6.612, 17.035], [4.22, 0.926, 22.534], [7.071, 6.176, 24.547], [4.261, 9.677, 24.491], [3.036, 1.676, 18.596], [6.606, 2.657, 19.099], [8.216, 0.926, 24.115], [8.248, 0.453, 18.533], [4.261, 6.173, 24.487], [8.22, 7.925, 24.118], [1.504, 7.925, 22.728], [2.967, 4.424, 24.118], [7.068, 2.678, 24.545], [6.751, 7.924, 22.73], [5.631, 2.677, 23.017], [7.07, 9.674, 24.544], [9.393, 0.835, 20.368], [0.058, 2.741, 20.867], [5.632, 9.675, 23.018], [8.153, 2.531, 20.395], [8.14, 9.657, 20.733], [0.381, 2.676, 23.014], [4.918, 10.085, 15.04], [8.218, 4.426, 24.117], [1.495, 0.925, 22.727], [1.369, 2.79, 19.302], [0.383, 6.177, 23.018], [7.507, 4.482, 18.985], [7.174, 6.43, 18.403], [4.226, 7.931, 22.536], [4.258, 2.675, 24.486], [3.301, 7.364, 18.601], [8.284, 5.686, 16.741], [8.12, 5.524, 14.859], [8.05, 2.299, 15.832], [0.578, 8.014, 19.06], [1.665, 6.224, 17.127], [8.213, 8.254, 15.748], [9.536, 2.876, 16.627], [4.645, 0.166, 16.713], [3.064, 9.83, 17.212], [3.622, 6.559, 16.802], [3.525, 3.254, 17.276], [3.757, 4.753, 16.163], [6.844, 6.591, 14.081], [2.65, 4.468, 18.95], [9.929, 5.527, 14.606], [6.735, 2.39, 17.078], [8.318, 0.473, 15.524], [3.779, 7.593, 15.368], [0.165, 4.782, 16.556], [8.704, 9.599, 16.888], [5.435, 0.832, 18.888], [2.925, 9.716, 20.057], [5.998, 8.156, 15.283], [5.891, 7.851, 19.266], [0.017, 9.631, 17.027]]}, "structure_after_r2SCAN": {"cell_angstrom": [10.5, 10.5, 30.0], "elements": "O Si O Si O O O Si Si Si Si O O O O O O O Si O O O O O O O O Si Si O O O Si Si Si Si O O O O O Si O Si Si O O Si O O O Si Si Si O O Si O O O O O O O O O O Si Si O O Si O O O O Hf O Hf O Hf O O O O O O O Hf O O O O Hf O Hf Hf Hf Hf Hf O O O O O O O O Hf Hf O O O O O O O O Hf Hf O O Hf O Hf O O Hf O Hf O Hf O O Hf O Hf O Hf Hf O Hf O O O O Ta Ta O O O O Ta O Ta Ta O O O O O O O Y Ta O O Y O O", "tags": "11100011011101111000110011011101001011001111000111100000000100000100000112211211111112122112122122112222121111211122211212222222211211212212112211111111111111111111111111", "positions_angstrom": [[8.358, 5.307, 12.274], [3.448, 2.23, 12.188], [6.5, 2.342, 10.201], [8.991, 2.382, 6.556], [5.299, 9.043, 7.455], [9.316, 6.219, 5.47], [2.415, 1.181, 12.894], [8.88, 0.839, 11.687], [4.609, 7.704, 8.038], [2.149, 4.85, 11.557], [6.352, 2.411, 11.826], [1.763, 0.121, 10.571], [9.418, 9.768, 7.817], [10.373, 1.319, 12.135], [7.154, 5.305, 9.972], [2.992, 6.267, 11.531], [4.377, 5.164, 9.695], [3.86, 3.095, 8.343], [1.38, 1.75, 6.915], [6.755, 5.609, 5.462], [2.959, 3.76, 12.468], [4.5, 7.715, 9.666], [10.026, 8.776, 5.469], [5.055, 3.831, 6.203], [6.239, 3.973, 12.166], [8.757, 1.091, 10.092], [8.08, 2.36, 7.91], [4.387, 6.45, 10.688], [9.799, 5.794, 11.652], [9.863, 7.293, 12.22], [10.437, 7.407, 7.668], [7.664, 1.63, 12.431], [5.292, 5.45, 6.136], [2.692, 6.386, 6.487], [2.708, 0.981, 9.596], [8.342, 5.941, 9.096], [5.68, 6.446, 11.676], [9.676, 5.7, 10.024], [0.071, 2.704, 6.828], [8.96, 0.892, 5.851], [1.988, 4.328, 10.012], [1.246, 0.41, 12.079], [0.637, 5.018, 12.103], [10.076, 8.769, 11.688], [9.948, 10.167, 6.319], [8.339, 5.241, 7.655], [8.464, 3.611, 5.637], [7.502, 1.549, 9.185], [8.785, 9.736, 11.956], [0.807, 9.42, 12.53], [4.992, 1.84, 12.51], [4.161, 2.634, 6.821], [5.199, 0.071, 7.97], [8.218, 5.172, 6.036], [0.951, 0.298, 6.317], [2.693, 2.35, 6.149], [10.4, 7.28, 6.037], [2.547, 5.174, 7.58], [3.906, 0.121, 8.948], [10.321, 8.692, 10.074], [8.208, 7.57, 8.936], [5.4, 6.366, 7.503], [3.919, 6.022, 5.453], [6.625, 0.3, 8.678], [1.715, 1.569, 8.478], [3.346, 2.075, 10.588], [4.995, 1.237, 6.844], [9.597, 8.398, 8.667], [3.162, 4.442, 8.908], [3.12, 7.67, 7.381], [1.366, 6.71, 5.635], [6.86, 5.321, 11.574], [5.018, 3.772, 18.701], [1.874, 9.591, 24.655], [1.875, 6.093, 24.659], [1.717, 3.096, 17.185], [4.113, 4.364, 20.6], [1.872, 2.59, 24.655], [6.79, 9.59, 19.422], [0.188, 6.087, 20.992], [4.036, 0.89, 20.513], [5.403, 5.936, 20.962], [2.837, 2.601, 20.929], [8.403, 8.142, 18.571], [6.388, 9.546, 17.29], [4.279, 4.343, 22.645], [4.338, 1.94, 16.244], [9.528, 4.349, 22.644], [3.024, 7.842, 24.23], [5.399, 9.651, 21.012], [0.224, 9.642, 21.019], [9.532, 7.841, 22.646], [2.912, 6.154, 20.894], [3.021, 0.841, 24.228], [6.799, 0.844, 22.842], [1.58, 6.136, 19.398], [0.438, 9.591, 23.126], [5.689, 6.093, 23.13], [4.286, 7.744, 20.52], [9.544, 7.942, 20.522], [9.525, 0.848, 22.643], [1.554, 4.343, 22.841], [9.565, 9.595, 24.594], [9.563, 2.596, 24.595], [8.298, 6.305, 20.364], [9.566, 6.093, 24.601], [7.668, 3.595, 14.743], [0.612, 0.856, 19.11], [1.629, 9.662, 18.622], [9.189, 4.398, 20.502], [6.803, 4.344, 22.839], [5.461, 2.609, 20.949], [0.104, 4.481, 19.0], [5.64, 6.565, 17.157], [4.275, 0.842, 22.645], [7.126, 6.092, 24.658], [4.316, 9.594, 24.603], [3.172, 1.638, 18.706], [6.662, 2.6, 19.221], [8.27, 0.843, 24.227], [8.413, 0.294, 18.622], [4.316, 6.09, 24.598], [8.275, 7.842, 24.229], [1.558, 7.842, 22.839], [3.021, 4.34, 24.229], [7.122, 2.595, 24.656], [6.806, 7.841, 22.841], [5.685, 2.594, 23.129], [7.124, 9.592, 24.656], [9.494, 0.738, 20.466], [0.121, 2.661, 20.958], [5.686, 9.592, 23.13], [8.222, 2.41, 20.475], [8.216, 9.564, 20.84], [0.436, 2.593, 23.126], [5.07, 10.078, 15.17], [8.273, 4.343, 24.229], [1.55, 0.842, 22.838], [1.45, 2.703, 19.402], [0.438, 6.094, 23.129], [7.59, 4.392, 19.106], [7.222, 6.344, 18.551], [4.281, 7.848, 22.648], [4.312, 2.592, 24.598], [3.356, 7.319, 18.704], [8.3, 5.593, 16.87], [8.143, 5.442, 14.996], [8.107, 2.188, 15.963], [0.666, 7.939, 19.194], [1.717, 6.146, 17.234], [8.286, 8.141, 15.849], [9.542, 2.818, 16.805], [4.788, 0.169, 16.843], [3.221, 9.793, 17.326], [3.672, 6.523, 16.899], [3.599, 3.216, 17.388], [3.82, 4.717, 16.267], [6.869, 6.499, 14.188], [2.722, 4.394, 19.062], [9.948, 5.432, 14.718], [6.775, 2.172, 17.204], [8.484, 0.382, 15.627], [3.835, 7.571, 15.472], [0.23, 4.688, 16.663], [8.817, 9.48, 16.991], [5.538, 0.746, 19.017], [3.001, 9.643, 20.166], [6.058, 8.104, 15.403], [5.961, 7.779, 19.387], [0.135, 9.488, 17.122]]}, "run_times": ["melt and quench of 2 cells with the learned potential PET-MAD, 64 runs (170 atoms): 2,291 to 6,774 s each on 4 vCPUs (AMD EPYC, Intel Xeon).", "r²SCAN relaxation, 128 runs (170 atoms): 118 to 1,296 s each on 16 vCPUs (AMD EPYC, Intel Xeon).", "HSE06 single point, 4 runs (170 atoms): 442 to 1,157 s each on 16 vCPUs (AMD EPYC)."]}